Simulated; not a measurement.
{"formula": "Li4TlBiO6", "space_group": "C2", "property": "band gap", "method": {"name": "HSE06, without phonons or spin–orbit coupling, but for the values that name the coupling", "program": "dft", "known_error": "In our tests on 150 semiconductors to which it gave 1 to 4 eV, HSE06 missed the measured gap by 0.3 eV on average, and was up to about 1 eV too narrow in ionic ones."}, "notes": ["The change that spin–orbit coupling makes to the gap is from HSE06 made self-consistent with it.", "Coordinates of k are in the reciprocal axes of the conventional cell."], "structure": {"cell": {"a": 5.481, "b": 9.543, "c": 5.304, "beta": 109.8}, "sites": [["Li", "2a", 0, 0, 0], ["Li", "2a", 0, 0.3055, 0], ["Li", "2a", 0, 0.6429, 0], ["Li", "2b", 0, 0.1548, 0.5], ["Tl", "2b", 0, 0.8228, 0.5], ["Bi", "2b", 0, 0.4894, 0.5], ["O", "4c", 0.238, 0.4951, 0.2626], ["O", "4c", 0.2335, 0.3332, 0.7471], ["O", "4c", 0.2388, 0.6464, 0.7502]], "relaxed_in": "r²SCAN", "starting_structure": "a calculated one from the Open Quantum Materials Database"}, "values": {"band_gap_eV": 2.77, "gap_type": "indirect", "valence_top_at": "zone-boundary point k = (0, 1, 0)", "conduction_bottom_at": "Γ", "least_direct_gap_eV": 2.96, "least_direct_gap_at": "Γ", "band_gap_with_spin_orbit_eV": 2.78, "least_direct_gap_with_spin_orbit_eV": 2.96}, "ground_state": {"method": "r²SCAN", "program": "dft", "energy_above_hull_meV_per_atom": 19, "band_gap_eV": 1.87, "band_gap_with_spin_orbit_eV": 1.87, "magnetic_order": "none"}, "run_times": {"this_property": ["HSE06 single point with band energies, 2 runs (12 atoms): 10 s (30 k-points, bands at 2 k-points) and 34 s (80 k-points, bands at 5 k-points) on 16 vCPUs.", "HSE06+SOC single point with band energies (12 atoms, 30 k-points, bands at 2 k-points): 95 s on 16 vCPUs (Intel Xeon).", "Together these used 37 vCPU-minutes."]}}